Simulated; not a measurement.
{"formula": "La8ZnSi2", "space_group": "C2/m", "property": "orbital make-up of the electronic states", "method": {"name": "r²SCAN, with Löwdin's projections of the states", "program": "our DFT code", "known_error": "In our tests on 61 crystals, our DFT code and VASP agreed within 0.05 eV on a centre and 1 point on a share nine times in ten, but another choice of orbitals often changes a share by 10 to 60% of itself, and typically moves a centre by 0.1 eV, or by 0.3 for an early metal's d and 0.7 for a metal's p."}, "notes": ["Our DFT code projects the states on free atoms' orbitals, made orthogonal by Löwdin's method, and our own script averages over energy, so counts and shares are approximate.", "A shell's centre is the mean energy of the middle 80% of its filled states, over all its element's atoms, and its marks are the means around their 10% and 90% points. Its count includes its share of the bonds, so a formally empty shell has one too.", "In our tests against measurement (in arXiv:1505.05245 and arXiv:2007.11150), r²SCAN put the d states of Zn and Cd 1.6 to 3.2 eV too high.", "Energies are from the Fermi level, and states are counted down to −12 eV, or −17 for La 5d, Zn 3d and Si 3p. A shell may have gaps between its marks, so its centre is a mean and needn't be a level. Weight in a distant band can pull a mark far out, and the centre too.", "Densities of states are of both spins, and are converged to about 5%, except beside narrow peaks and in dips. Those at the Fermi level are averaged over about 0.1 eV, so beside a steep edge they take in its tail.", "The rest of the states lies in shells that aren't named, such as most elements' outer s, or in no orbital, as between the atoms. Most metals' empty p shells aren't projected on, so their neighbours' counts and shares take in part of that weight.", "The d shell of La is wide enough to take in part of the neighbours' states, so its weight in the filled states and at the Fermi level can be too high.", "The f shell of La is empty in the free atom, so its count is mixed in from other states, and its weight in the filled states and at the Fermi level depends much on the projection."], "caution": "The crystal's structure or ground state is in some doubt; see the notes after the results.", "structure": {"cell": {"a": 18.722, "b": 4.92, "c": 7.602, "beta": 109.69}, "sites": [["La", "4i", 0.0878, 0, 0.4614], ["La", "4i", 0.1648, 0, 0.9636], ["La", "4i", 0.2918, 0, 0.6851], ["La", "4i", 0.4848, 0, 0.2342], ["Zn", "2a", 0, 0, 0], ["Si", "4i", 0.3222, 0, 0.2979]], "relaxed_in": "r²SCAN", "starting_structure": "a calculated one from the Alexandria database"}, "values": {"filled_shells": {"La 5d": {"electrons_per_atom": 2.4, "centre_eV": -1.32, "lower_mark_eV": -4.0, "upper_mark_eV": -0.2}, "La 4f": {"electrons_per_atom": 0.1, "centre_eV": -0.96, "lower_mark_eV": -3.0, "upper_mark_eV": -0.1}, "Zn 3d": {"electrons_per_atom": 9.9, "centre_eV": -7.18, "lower_mark_eV": -7.2, "upper_mark_eV": -7.1}, "Si 3p": {"electrons_per_atom": 2.8, "centre_eV": -2.08, "lower_mark_eV": -2.7, "upper_mark_eV": -1.0}}, "states_at_the_fermi_level_per_eV_per_atom": 1.0, "mean_states_per_eV_per_atom_in_ranges_from_the_fermi_level": {"−1.5 to 0 eV": 0.91, "−0.3 to 0 eV": 0.91, "0 to 0.3 eV": 1.13, "0 to 1.5 eV": 1.38}, "shares_at_the_fermi_level_percent": {"La 5d": 76, "La 4f": 9, "Si 3p": 4, "the rest": 11}, "states_at_the_fermi_level_per_eV_per_atom_of_its_element": {"La 5d": 1.04, "La 4f": 0.12, "Zn 3d": 0.016, "Si 3p": 0.24}}, "ground_state": {"method": "r²SCAN", "program": "our DFT code", "energy_above_hull_meV_per_atom": 53, "magnetic_order": "ferromagnetic", "kind_of_order_is_decided_in_this_method": false}, "notes_on_the_results": {"notes": ["Within 1.5 eV of the Fermi level the density of states, per eV and atom and averaged over about 0.1 eV, is highest (2.07) at the upper end of that range. Within 1.5 eV of the Fermi level it is lowest (0.43) at the lower end of that range.", "The remaining notes are on the crystal's structure and ground state.", "The magnetic order is undecided, since the lowest states are too close to rank with confidence. DFT often gives a metal weak moments that the real one lacks, so this one's may not be real."]}, "run_times": {"this_property": ["Our DFT code, r²SCAN single point with density of states, 3 runs (11 atoms, 1,764-point k-mesh for the density of states, spin-polarised): from 5.4 min (320 k-points) to 12 min (968 k-points) on 16 vCPUs (AMD EPYC), summing to 28 min."]}}